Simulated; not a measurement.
{"formula": "Rb2PbTe2", "space_group": "P2_1/c", "property": "relaxed structure and formation energy", "method": {"name": "r²SCAN+rVV10", "program": "dft", "known_error": "On compounds with a large volume per atom in our tests, it missed measured formation enthalpies by 0.06 eV per atom and volumes by 1.7% on average. Its competing phases and elements may have used any of our builds. Put on one zero, their energies agreed within 0.13 meV per atom in nine of ten, but about one magnetic run in fifty ended in another state."}, "notes": ["The values with spin–orbit coupling rest on a further run, with no atom moved. All the others leave it out. In our tests on four compounds of Pb, formation energies lay 0.12 eV per atom below measured enthalpies on average without the coupling, and 0.03 below with it.", "The hull is built from a list of measured and predicted phases of these elements, in the same method. Most of those were relaxed by a learned potential and then loosely by DFT, which in a few left the potential's cell as it was.", "Without spin–orbit coupling, which lowers free atoms of Tl, Pb, Bi and Po, the cohesive energy is too high.", "A label such as Rb1 counts that element's sites, in the structure's order.", "The formation energy is relative to bcc Rb, fcc Pb and trigonal Te.", "Without spin–orbit coupling, the gap in r²SCAN+rVV10 of a compound of Pb, Bi or Po can be far wider than the real one, as it is in PbTe and Bi₂Te₃.", "With spin–orbit coupling a gap in r²SCAN+rVV10 is usually too narrow, so it needn't be nearer the real one than the gap without."], "values": {"formation_energy_eV_per_atom": -0.905, "energy_above_hull_meV_per_atom": 31, "cohesive_energy_eV_per_atom": 2.86, "band_gap_eV": 1.31, "gap_is_direct": false, "least_direct_gap_eV": 1.38, "density_g_per_cm3": 4.67, "volume_Å3_per_atom": 45.04, "magnetic_order": "none", "formation_energy_with_spin_orbit_eV_per_atom": -0.883, "band_gap_with_spin_orbit_eV": 1.06, "least_direct_gap_with_spin_orbit_eV": 1.11, "dimensions_of_bonding": 3, "is_polar": false, "nearest_neighbours_Å": {"Pb–Te": 2.97, "Rb–Te": 3.66}, "neighbours": {"Rb1": "5 Te at 3.66 to 3.92 Å and 1 Pb at 3.87 Å", "Rb2": "6 Te at 3.67 to 4.18 Å and 2 Pb at 3.75 and 4.15 Å [RbTe₆ octahedron, uneven bonds, angles 70 to 116°]", "Pb": "4 Te at 2.97 to 3.37 Å and 1 Rb at 3.75 Å [PbTe₄, with angles of 99 to 123°]", "Te1": "1 Pb at 2.97 Å and 6 Rb at 3.66 to 3.77 Å", "Te2": "3 Pb (1 at 3.04, 1 at 3.19 and 1 at 3.37 Å) and 5 Rb at 3.67 to 4.18 Å"}, "lowest_mixture_of_other_formulas": [{"formula": "Rb6PbTe4", "space_group": "P6_3mc", "share_of_atoms": 0.733, "formation_energy_eV_per_atom": -1.098, "structure_is_by_analogy": true}, {"formula": "PbTe", "space_group": "Fm-3m", "share_of_atoms": 0.267, "formation_energy_eV_per_atom": -0.489, "structure_is_from": "the Materials Project"}], "energy_above_that_mixture_meV_per_atom": 31}, "structure": {"cell": {"a": 10.53, "b": 9.321, "c": 9.301, "beta": 99.3}, "sites": [["Rb", "4e", 0.0695, 0.2215, 0.0235], ["Rb", "4e", 0.3305, 0.6883, 0.9799], ["Pb", "4e", 0.3703, 0.1125, 0.8594], ["Te", "4e", 0.1333, 0.5486, 0.2417], ["Te", "4e", 0.4037, 0.0662, 0.203]], "relaxed_in": "r²SCAN+rVV10", "before_relaxation": {"source": "a calculated one from the Alexandria database", "space_group": "P2_1/c", "cell": {"a": 10.913, "b": 9.581, "c": 9.267, "beta": 97.85}, "sites": [["Rb", "4e", 0.0687, 0.2271, 0.0228], ["Rb", "4e", 0.3299, 0.6781, 0.966], ["Pb", "4e", 0.3771, 0.0959, 0.8531], ["Te", "4e", 0.1378, 0.5504, 0.2449], ["Te", "4e", 0.4012, 0.0963, 0.2029]]}}, "notes_on_the_results": {"notes": ["DFT reaches this structure both by itself and after a learned potential has taken the relaxation's first steps. No distortion of lower symmetry was looked for, except any that an order of spins or orbitals brings, so the crystal may be unstable against one.", "Through its 4 Te, Pb shares an edge with 1 Pb, and corners with 4 Pb (Pb–Te–Pb 108 to 135°). That count leaves out Rb.", "Another structure of this formula, one built by analogy with a form of K₂PbTe₂, in space group Cmc2_1, lies 14 meV per atom below the crystal. That structure has a formation energy of −0.919 eV per atom and 42.3 Å³ per atom, and is listed with 10 atoms in its primitive cell. On its own mesh of k-points, that structure's gap is 1.4 eV in r²SCAN+rVV10.", "The relaxed crystal is itself among the listed phases, one from Alexandria.", "No moments survive from a start with parallel spins.", "The band gap is indirect, from a point near k = (0.33, 0, −0.33) to a point near k = (0, 0, 0.33). At their nearest, the two edges' k-points lie 0.20 Å⁻¹ apart. The least direct gap lies at a point near k = (0.04, 0, −0.3). Here k is in the reciprocal axes of the conventional cell."]}, "run_times": {"relaxation_and_ground_state": ["The learned potential PET-MAD, first guess at the structure, which DFT may not use (20 atoms): 14 s on 4 vCPUs (AMD EPYC).", "r²SCAN+rVV10 single point, 3 runs (20 atoms): from 11 s (8 k-points) to 30 s (12 k-points, spin-polarised) on 4 vCPUs, summing to 64 s.", "r²SCAN+rVV10 relaxation, 2 runs (20 atoms): 40 s (8 k-points, 8 steps) and 1.9 min (12 k-points, 10 steps) on 4 vCPUs.", "r²SCAN+rVV10 relaxation (20 atoms, 54 k-points, 2 steps): 32 s on 16 vCPUs (AMD EPYC).", "r²SCAN+rVV10 single point with band energies, 3 runs (20 atoms, 12 k-points): from 3 s (bands at 30 k-points) to 4 s (bands at 39 k-points) on one H100 GPU, summing to 10 s.", "r²SCAN+rVV10+SOC single point with band energies, 2 runs (20 atoms, 8 k-points): 28 s (bands at 13 k-points) and 36 s (with a search for the band edges over many further k-points) on 16 vCPUs (AMD EPYC).", "Together these used 41 vCPU-minutes and 10 s of an H100."]}}